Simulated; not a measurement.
{"formula": "Sr2RhZn4Ga3", "space_group": "P-4m2", "property": "electric field gradients and quadrupole couplings", "method": {"name": "r²SCAN", "program": "dft", "known_error": "In our tests on 74 crystals, 83 quadrupole couplings of various elements lay typically 10% from the measured ones, and within 25% four times in five, though small ones can be far off."}, "caution": "Some of these results are doubtful; see the notes after them.", "structure": {"cell": {"a": 4.278, "c": 10.76}, "sites": [["Sr", "2g", 0, 0.5, 0.2469], ["Rh", "1a", 0, 0, 0], ["Zn", "1c", 0.5, 0.5, 0.5], ["Zn", "1d", 0, 0, 0.5], ["Zn", "2g", 0, 0.5, 0.873], ["Ga", "1b", 0.5, 0.5, 0], ["Ga", "2g", 0, 0.5, 0.6329]], "relaxed_in": "r²SCAN", "starting_structure": "a calculated one from the Alexandria database"}, "values": {"sites": null}, "ground_state": {"method": "r²SCAN", "program": "dft", "energy_above_hull_meV_per_atom": 88, "magnetic_order": "none"}, "notes_on_the_results": {"notes": ["The gradients are for atoms at rest. Vzz is the tensor's principal value of largest size, in 10²¹ V/m², and η its asymmetry. C_Q is the size of eQVzz/h, for ⁶⁹Ga, which has spin 3/2 and Q = +171 mb (Stone, IAEA, INDC(NDS)-0833, 2021). A site's number counts its element's sites in the structure's order. None is given as a value, since a gradient at Ga didn't settle.", "The gradient at Ga1 didn't settle, since its Vzz of about +0.58 changes by 0.21 on a coarser mesh of k-points.", "At Ga2, Vzz = +0.84 along c (towards a neighbouring Zn) and η = 0.91, so ⁶⁹Ga has C_Q = 3.45 MHz and its NQR line at 1.95 MHz.", "By Löwdin's projections, Ga2's p orbital along the axis of Vzz holds 1.00 electrons, and the two across it 1.00 each on average. These counts move charge from anions to cations, so they compare only between sites with like neighbours, and to about 0.03 electron. In our tests an imbalance of under 0.2 electron followed the gradient poorly.", "Vzz at other sites: Sr +0.43, Rh +1.02, Zn1 −2.16, Zn2 −1.85, Zn3 +1.99. Vzz at Rh is unsure, since it changes much with the k-points.", "At another element's site that isn't called unsure, a coarser mesh of k-points may change the gradient by up to a quarter, or by 0.04 × 10²¹ V/m² where it is small."]}, "run_times": {"this_property": ["r²SCAN single point with electric field gradients, 2 runs (10 atoms): 22 s (968 k-points) and 42 s (1,960 k-points) on 16 vCPUs (Intel Xeon).", "r²SCAN single point (10 atoms, 432 k-points): 52 s on 4 vCPUs (Intel Xeon).", "Together these used 21 vCPU-minutes."]}}